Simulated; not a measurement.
{"fragment": "SiBr3N(CH3)2", "formula": "SiC2H6NBr3", "face": "C54-TiSi₂(111)", "about": "Part of a network of reactions for the thermal atomic layer deposition of TiSi2 on itself. The slab was cut from the crystal at rev-vdW-DF2's lattice (a = 4.805, b = 8.267, c = 8.541 Å), and is 6.9 Å thick, with its lowest 42% of atoms held and Si outermost. In rev-vdW-DF2 it had the lowest surface energy of 26 endings of 9 low-index faces that aren't polar, each in its smallest cell, at chemical potentials midway between those of the film's equilibria with its two neighbouring solids. In rev-vdW-DF2's tests of this slab with Cl, CO and an adatom, a finer k-mesh than the energies' moved an energy of adsorption by up to 0.01 eV (1.1%), a wider cell (where the site was the same) by 0.006 eV (0.5%), and more held layers by 0.04 eV (3.5%), where the percentages are of those energies' mean size. The film is taken to be this form of the crystal, though it may grow in another, or be amorphous.", "method": "Plane-wave PAW DFT. rev-vdW-DF2 made the structures and vibrations, from starts that learned potentials proposed, and r²SCAN+rVV10, optB88-vdW and RPBE are single points on those structures. optB88-vdW is close kin to rev-vdW-DF2, so their agreement shows little, and RPBE has no dispersion, so it binds large fragments too weakly. A star marks what is adsorbed. Each fragment is alone in its cell on a clean face, where a film that grows is crowded and rough. Energies are electronic, with no zero-point energy unless they say so. The slab is Ti24Si48, with its lowest 30 atoms held, in a cell of 1.36 nm² by 25 Å, with a dipole correction. Its k-mesh is 2×2 shifted for structures and 3×3 for energies, which are extrapolated from a Gaussian smearing of 0.2 eV. Each energy had a search for lower electronic states. rev-vdW-DF2's also tested for a magnet, and the other methods have spin only where it found one. Free molecules and solids were relaxed in rev-vdW-DF2 too, in cells and meshes of their own, and each method has one cutoff for them and the slab. Atoms count as bonded within 1.22 times the sum of their covalent radii plus 0.1 Å, and hollows of different stacking aren't told apart. Wavenumbers are with the slab held still, so by the reduced mass the stretch of a bond to one of its atoms is too low, by up to about half where that atom is much the lighter.", "search": "The learned potential PET-MAD relaxed 112 starts, which were made by bringing the free molecule down onto the face, so a form that lies behind a barrier isn't among them. It then tried 96 changes to the lowest. Another learned potential relaxed 144 more starts. DFT relaxed 5 of the proposed structures.", "known_errors": ["Against 9 binding energies of H, O and small molecules on Ru, Rh and Ir, derived from measurements, the mean absolute error was 0.33 eV (29% of the mean size) in rev-vdW-DF2, 0.49 (43%) in r²SCAN+rVV10, 0.33 (29%) in optB88-vdW and 0.29 (25%) in RPBE. In rev-vdW-DF2, all of them were too strong. RPBE's error is mostly that of NH₃ and two alkanes, which it binds too weakly or not at all. In rev-vdW-DF2, 7 differences between them of over 0.2 eV (0.61 on average) were 25% off, and 100% had the right sign. So rev-vdW-DF2 missed our pass mark (0.2 eV and 25%, with differences under 50% off and 85% right in sign). Trends between faces are barely tested. No measured case had a halogen, a precursor or a large ligand, or was on Mo or a compound.", "A random 75 early fragments were searched again, about three times as hard and from another seed. In rev-vdW-DF2 that found a state over 0.1 eV lower (3% of a mean formation energy) in 6 of them, by at most 0.8 eV. The larger ones among them had had about 50 to 65 starts on PET-MAD, where later ones have 112."], "adsorption_energy_eV": {"reaction": "SiBr3N(CH3)2(g) → SiBr3N(CH3)2*", "rev-vdW-DF2": -0.73, "r²SCAN+rVV10": -0.74, "optB88-vdW": -0.86, "RPBE": 0.36, "range": "1.22 eV, 181% of their mean size (0.13 eV without RPBE)", "signs": "differ, but only by RPBE's"}, "formation_energy_eV": {"reaction": "2 CH4(g) + NH3(g) + SiH4(g) + 3 HBr(g) → SiBr3N(CH3)2* + 6 H2(g)", "rev-vdW-DF2": -1.68, "r²SCAN+rVV10": -1.59, "optB88-vdW": -1.94, "RPBE": 0.29, "range": "2.23 eV, 162% of their mean size (0.35 eV without RPBE)", "signs": "differ, but only by RPBE's"}, "desorption": {"about": "Whole, by detailed balance with an ideal gas, assuming that every collision sticks with no barrier, on 15 sites a nm². It may react sooner. The adsorbate's atoms vibrate harmonically on a rigid slab, with imaginary modes and those under 50 cm⁻¹ raised to that, which understates the entropy of what is loosely bound.", "°C": [200, 300, 400], "rev-vdW-DF2_zero_point_change_on_adsorbing_eV": 0.02, "free_energy_of_adsorption_at_10_Pa_eV": {"rev-vdW-DF2": [0.71, 0.99, 1.28], "r²SCAN+rVV10": [0.7, 0.99, 1.27], "optB88-vdW": [0.58, 0.86, 1.15]}, "log10_rate_constant_per_s": {"rev-vdW-DF2": [11.2, 12.4, 13.2], "r²SCAN+rVV10": [11.1, 12.3, 13.1], "optB88-vdW": [9.8, 11.2, 12.2], "range": [1.4, 1.2, 1.0]}, "unbound_at_this_structure_or_too_weakly_bound_for_a_rate_in": ["RPBE"]}, "in_rev-vdW-DF2": {"bonded": "no bond to the slab", "bonds_to_the_slab_Å": "none, and the nearest contact is 2.78 Å", "own_bonds_Å": {"C1–N5": 1.47, "N5–C6": 1.47, "N5–Si10": 1.73, "Si10–Br11": 2.23, "Si10–Br12": 2.21, "Si10–Br13": 2.22}, "bader_charge_e": -0.01, "bader_charges_e": {"C1": 0.3, "N5": -1.43, "C6": 0.3, "Si10": 2.65, "Br11": -0.65, "Br12": -0.66, "Br13": -0.65}, "work_function_eV": {"clean": 4.68, "with_it": 4.37}, "largest_move_of_a_slab_atom_Å": 0.04, "wavenumbers_cm-1": "14 19 20 27 32 37 89 99 123 139 143 152 211 226 259 287 332 395 467 491 663 936 1034 1076 1119 1125 1236 1390 1415 1423 1435 1437 1455 2897 2902 2952 2959 3022 3029", "poses_and_their_eV_above_it_on_the_structures_mesh": [["no bond to the slab", 0.0], ["no bond to the slab", 0.03]], "structure_Å": "C1 0.00 0.00 2.86; H2 -0.37 -0.75 2.13; H3 1.04 0.24 2.61; H4 -0.04 -0.44 3.87; N5 -0.84 1.20 2.76; C6 -2.26 0.88 2.98; H7 -2.58 0.13 2.23; H8 -2.89 1.78 2.86; H9 -2.43 0.46 3.99; Si10 -0.25 2.66 3.49; Br11 -0.27 2.50 5.72; Br12 -1.52 4.37 2.88; Br13 1.84 3.00 2.83"}, "run_times": ["a search for a fragment's poses with the learned potential PET-MAD (85 atoms): 694 s on 16 vCPUs (AMD EPYC).", "relaxations with a learned potential, and not DFT (85 atoms): 22 s on one shared H100.", "rev-vdW-DF2 relaxation of a slab, 6 runs (72 to 85 atoms): 25 to 307 s each on 16 vCPUs (AMD EPYC).", "rev-vdW-DF2 single point on a slab, with a search for lower electronic states, 3 runs (72 to 85 atoms): 14 to 356 s each on 16 vCPUs (AMD EPYC).", "r²SCAN+rVV10 single point on a slab, with a search for lower electronic states, 2 runs (72 to 85 atoms): 85 to 410 s each on 16 vCPUs (AMD EPYC, Intel Xeon).", "optB88-vdW single point on a slab, with a search for lower electronic states, 2 runs (72 to 85 atoms): 27 to 43 s each on 16 vCPUs (AMD EPYC).", "RPBE single point on a slab, with a search for lower electronic states, 2 runs (72 to 85 atoms): 19 to 29 s each on 16 vCPUs (AMD EPYC).", "rev-vdW-DF2 force constants of an adsorbate by finite differences in the DFT code, 3 runs (85 atoms): 212 to 399 s each on 16 vCPUs (AMD EPYC)."]}